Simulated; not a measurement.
{"formula": "AuGa2", "space_group": "Fm-3m", "property": "relaxed structure and ground state", "method": {"name": "vdW-DF2", "program": "VASP 6.6.1", "in_general": "The crystal is relaxed with density functional theory in VASP, a plane-wave PAW code, using vdW-DF2, a nonlocal van der Waals functional, with spin. DFT starts from a learned potential's guess (PET-MAD or PET-OMat) where that lies near the starting structure, and from the starting structure too where the guess goes far. A few collinear magnetic orders are tried wherever a moment survives, and the relaxation keeps the starting symmetry unless such an order lowers it. All this is at 0 K, for perfectly ordered crystals, without zero-point energy, spin–orbit coupling or a Hubbard U. VASP gives the energies, forces and stresses, and our own optimiser moves the atoms and the cell, with the stress corrected for the finite cutoff."}, "values": {"volume_Å3_per_atom": 24.25, "density_g_per_cm3": 7.68, "formation_energy_eV_per_atom": -0.233, "band_gap_eV": 0.0, "magnetic_order": "none"}, "structure": {"cell": {"a": 6.627}, "sites": [["Au", "4a", 0, 0, 0], ["Ga", "8c", 0.25, 0.25, 0.25]], "relaxed_in": "vdW-DF2", "starting_structure": "a measured one from the Crystallography Open Database", "before_relaxation": {"space_group": "Fm-3m", "cell": {"a": 6.063}, "sites": [["Au", "4a", 0, 0, 0], ["Ga", "8c", 0.25, 0.25, 0.25]]}}, "measured": ["Measured at an unlisted temperature: a = 6.063 Å (Wyckoff, Crystal Structures, volume 1, 1963; COD 9009000). The relaxed volume is 30.6% larger."], "notes_on_the_results": {"notes": ["Relaxed AuGa₂: space group Fm-3m, 3 atoms in the primitive cell, 24.25 Å³ per atom, 7.68 g/cm³", "Neighbours: Au has 8 Ga at 2.87 Å [cube]. Ga has 4 Au at 2.87 Å and 6 Ga at 3.31 Å.", "Formation energy: −0.233 eV per atom, from fcc Au (space group Fm-3m) and α-Ga (space group Cmce).", "Magnetism: no moments. No lower state came from starting with parallel spins.", "Band gap (vdW-DF2): none, so it is a metal. The density of states at the Fermi level, averaged over about 0.1 eV, is 0.40 per eV per atom."]}, "run_times": {"this_calculation": ["VASP, vdW-DF2 single point, 3 runs (3 atoms, light settings): from 14 s (7×7×7 k-mesh) to 23 s (7×7×7 k-mesh, spin-polarised) on 16 vCPUs (AMD EPYC), summing to 57 s.", "The learned potential PET-OMat, finite-difference Hessian to precondition DFT's relaxation, 2 runs (3 atoms): 11 to 12 s each on 4 vCPUs (AMD EPYC).", "VASP, vdW-DF2 relaxation, 2 runs (3 atoms): 71 s (7×7×7 k-mesh, 5 steps) and 95 s (12×12×12 k-mesh, 3 steps) on 16 vCPUs (AMD EPYC).", "VASP, vdW-DF2 single point with band energies (3 atoms, 9×9×9 k-mesh, bands at 68 k-points): 38 s on 16 vCPUs (AMD EPYC).", "Together these used 71 vCPU-minutes."]}}